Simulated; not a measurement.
{"formula": "Pd6Pt3Ga", "space_group": "P2_1/m", "property": "orbital make-up of the electronic states", "method": {"name": "r²SCAN, with Löwdin's projections of the states", "program": "our DFT code", "known_error": "In our tests on 61 crystals, our DFT code and VASP agreed within 0.05 eV on a centre and 1 point on a share nine times in ten, but another choice of orbitals often changes a share by 10 to 60% of itself, and typically moves a centre by 0.1 eV, or by 0.3 for an early metal's d and 0.7 for a metal's p."}, "notes": ["Our DFT code projects the states on free atoms' orbitals, made orthogonal by Löwdin's method, and our own script averages over energy, so counts and shares are approximate.", "A shell's centre is the mean energy of the middle 80% of its filled states, over all its element's atoms, and its marks are the means around their 10% and 90% points. Its count includes its share of the bonds, so a formally empty shell has one too.", "Energies are from the Fermi level, and states are counted down to −12 eV, or −17 for Ga 4s and Ga 4p. A shell may have gaps between its marks, so its centre is a mean and needn't be a level. Weight in a distant band can pull a mark far out, and the centre too.", "Densities of states are of both spins, and are converged to about 5%, except beside narrow peaks and in dips. Those at the Fermi level are averaged over about 0.1 eV, so beside a steep edge they take in its tail.", "The rest of the states lies in shells that aren't named, such as most elements' outer s, or in no orbital, as between the atoms. Most metals' empty p shells aren't projected on, so their neighbours' counts and shares take in part of that weight.", "These states are calculated without spin–orbit coupling, which would split Pt 5d."], "structure": {"cell": {"a": 8.618, "b": 3.933, "c": 8.79, "beta": 92.39}, "sites": [["Pd", "2e", 0.0461, 0.25, 0.3936], ["Pd", "2e", 0.1561, 0.25, 0.6898], ["Pd", "2e", 0.2296, 0.25, 0.9929], ["Pd", "2e", 0.4504, 0.25, 0.5978], ["Pd", "2e", 0.6516, 0.25, 0.2009], ["Pd", "2e", 0.8739, 0.25, 0.8227], ["Pt", "2e", 0.3446, 0.25, 0.2921], ["Pt", "2e", 0.5526, 0.25, 0.9007], ["Pt", "2e", 0.7502, 0.25, 0.5133], ["Ga", "2e", 0.9359, 0.25, 0.1195]], "relaxed_in": "r²SCAN", "starting_structure": "a calculated one from the Alexandria database"}, "values": {"filled_shells": {"Pd 4d": {"electrons_per_atom": 9.3, "centre_eV": -2.78, "lower_mark_eV": -5.0, "upper_mark_eV": -0.7}, "Pt 5d": {"electrons_per_atom": 9.0, "centre_eV": -2.94, "lower_mark_eV": -5.3, "upper_mark_eV": -0.5}, "Ga 4s": {"electrons_per_atom": 1.1, "centre_eV": -7.25, "lower_mark_eV": -9.1, "upper_mark_eV": -2.3}, "Ga 4p": {"electrons_per_atom": 2.0, "centre_eV": -4.06, "lower_mark_eV": -6.6, "upper_mark_eV": -1.3}}, "states_at_the_fermi_level_per_eV_per_atom": 1.1, "mean_states_per_eV_per_atom_in_ranges_from_the_fermi_level": {"−1.5 to 0 eV": 1.45, "−0.3 to 0 eV": 1.4, "0 to 0.3 eV": 0.82, "0 to 1.5 eV": 0.43}, "shares_at_the_fermi_level_percent": {"Pd 4d": 51, "Pt 5d": 41, "Ga 4p": 1, "Ga 4s": 1, "the rest": 5}, "states_at_the_fermi_level_per_eV_per_atom_of_its_element": {"Pd 4d": 0.94, "Pt 5d": 1.52, "Ga 4s": 0.062, "Ga 4p": 0.17}}, "ground_state": {"method": "r²SCAN", "program": "our DFT code", "energy_above_hull_meV_per_atom": 14, "magnetic_order": "none"}, "notes_on_the_results": {"notes": ["Within 1.5 eV of the Fermi level the density of states, per eV and atom and averaged over about 0.1 eV, is highest (1.63) at −1.40 eV. Within 1.5 eV of the Fermi level it is lowest (0.28) at +1.25 eV."]}, "run_times": {"this_property": ["Our DFT code, r²SCAN single point with density of states (20 atoms, 144 k-points, 1,088-point k-mesh for the density of states): 1.9 min on 16 vCPUs (Intel Xeon)."]}}